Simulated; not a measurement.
{"formula": "BaYInO4", "space_group": "P2_1/c", "property": "relaxed structure and formation energy", "method": {"name": "r²SCAN", "program": "dft", "known_error": "On oxides and halides in our tests, it missed measured formation enthalpies by 0.07 eV per atom and volumes by 1% on average. Its competing phases and elements may have used any of our builds. Put on one zero, their energies agreed within 0.13 meV per atom in nine of ten, but about one magnetic run in fifty ended in another state."}, "notes": ["A learned potential took the relaxation's first steps, and DFT finished it. No distortion of lower symmetry was looked for, except any that an order of spins or orbitals brings, so the crystal may be unstable against one.", "The hull is built from a list of measured and predicted phases of these elements, in the same method. Most of those were relaxed by a learned potential and then loosely by DFT, which in a few left the potential's cell as it was.", "In our tests the cohesive energies of 22 transition metals missed by 0.4 eV per atom on average, and a compound carries its elements' errors in proportion.", "A label such as O1 counts that element's sites, in the structure's order.", "The formation energy is relative to bcc Ba, hcp Y (ferromagnetic in r²SCAN, unlike the real metal; the moments lower that metal by about 40 meV per Y atom), tetragonal In and O₂ molecules.", "Our list of phases has no other structure of this formula, so none was compared.", "The gap in r²SCAN is typically 20 to 30% too narrow, by our tests."], "values": {"formation_energy_eV_per_atom": -2.879, "energy_above_hull_meV_per_atom": 0, "cohesive_energy_eV_per_atom": 5.72, "band_gap_eV": 3.29, "gap_is_direct": true, "least_direct_gap_eV": 3.29, "density_g_per_cm3": 6.26, "volume_Å3_per_atom": 15.35, "magnetic_order": "none", "dimensions_of_bonding": 3, "is_polar": false, "nearest_neighbours_Å": {"In–O": 2.1, "Y–O": 2.18, "Ba–O": 2.64}, "neighbours": {"Ba": "10 O at 2.64 to 3.47 Å and 6 In at 3.48 to 3.70 Å [1 more O at 3.75 Å]", "Y": "6 O at 2.18 to 2.44 Å", "In": "6 O at 2.10 to 2.37 Å [InO₆ octahedron, uneven bonds, angles 78 to 100°]", "O1": "2 In at 2.13 and 2.16 Å (165° apart) and 4 Ba at 2.64 to 3.13 Å", "O2": "2 In at 2.10 and 2.13 Å, 1 Y at 2.31 Å and 2 Ba at 2.66 and 3.06 Å", "O3": "2 Y at 2.18 and 2.38 Å, 1 In at 2.21 Å and 2 Ba at 2.68 and 3.32 Å", "O4": "3 Y (1 at 2.25, 1 at 2.32 and 1 at 2.44 Å), 1 In at 2.37 Å and 1 Ba at 3.47 Å"}, "shortest_distances_of_other_pairs_Å": {"Y–In": 3.11, "Y–Y": 3.51, "Ba–Y": 3.94, "Ba–Ba": 3.94}, "lowest_mixture_of_other_formulas": [{"formula": "BaIn2O4", "space_group": "P2_1/m", "share_of_atoms": 0.5, "formation_energy_eV_per_atom": -2.17, "structure_is_from": "OQMD"}, {"formula": "BaY2O4", "space_group": "Pnma", "share_of_atoms": 0.5, "formation_energy_eV_per_atom": -3.585, "structure_is_from": "the Materials Project"}], "energy_above_that_mixture_meV_per_atom": -1}, "structure": {"cell": {"a": 8.974, "b": 5.966, "c": 8.287, "beta": 104.37}, "sites": [["Ba", "4e", 0.1497, 0.2481, 0.0376], ["Y", "4e", 0.4596, 0.744, 0.5991], ["In", "4e", 0.1747, 0.7389, 0.2951], ["O", "4e", 0.0168, 0.0113, 0.2316], ["O", "4e", 0.1991, 0.6876, 0.0521], ["O", "4e", 0.3438, 0.0274, 0.8952], ["O", "4e", 0.4109, 0.567, 0.8298]], "relaxed_in": "r²SCAN", "before_relaxation": {"source": "a guess, made by putting other elements into another crystal's structure, and relaxing or resizing it with learned potentials", "space_group": "P2_1/c", "cell": {"a": 8.986, "b": 5.963, "c": 8.272, "beta": 104.21}, "sites": [["Ba", "4e", 0.1495, 0.2483, 0.0365], ["Y", "4e", 0.4595, 0.744, 0.5998], ["In", "4e", 0.1744, 0.7395, 0.2953], ["O", "4e", 0.016, 0.0107, 0.2319], ["O", "4e", 0.1995, 0.6879, 0.0523], ["O", "4e", 0.3449, 0.025, 0.8935], ["O", "4e", 0.4083, 0.5649, 0.8299]]}}, "notes_on_the_results": {"notes": ["Through its 10 O, Ba shares faces with 4 Ba, 1 Y and 5 In, edges with 1 Y and 1 In, and corners with 6 Ba and 5 Y. Through its 6 O, Y shares faces with 1 Ba and 1 In, edges with 1 Ba, 2 Y and 1 In, and corners with 5 Ba, 4 Y (Y–O–Y 115 to 121°) and 2 In. Through its 6 O, In shares faces with 5 Ba and 1 Y, edges with 1 Ba and 1 Y, and corners with 2 Y and 4 In (In–O–In 157 to 165°).", "The relaxed crystal is itself among the listed phases, one built by analogy with a form of BaNdInO₄.", "No moments survive from a start with parallel spins.", "The band gap is direct, at Γ."]}, "run_times": {"relaxation_and_ground_state": ["The learned potential PET-MAD, first guess at the structure, which DFT may not use (28 atoms): 20 s on 4 vCPUs (AMD EPYC).", "r²SCAN single point, 2 runs (28 atoms): 13 s (24 k-points, spin-polarised) and 14 s (100 k-points) on 16 vCPUs (AMD EPYC).", "r²SCAN relaxation (28 atoms, 24 k-points, 5 steps): 14 s on 16 vCPUs (AMD EPYC).", "r²SCAN single point with band energies, 3 runs (28 atoms, 24 k-points): from 7 s (bands at 10 k-points) to 16 s (bands at 72 k-points) on 16 vCPUs (AMD EPYC), summing to 33 s.", "Together these used 21 vCPU-minutes."]}}